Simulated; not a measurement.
{"formula": "MgHfP2", "space_group": "R-3m", "property": "Bader charges", "method": {"name": "r²SCAN, with Bader's analysis of the density", "program": "our DFT code", "known_error": "In our tests on over 100 crystals, our DFT code's and VASP's mean charges of an element differed by 0.01 e in the median, and by about 0.3 e at most, in perchlorates, where our DFT code's match a calculation with all the electrons."}, "notes": ["A Bader charge is not an oxidation state: in a salt it's usually smaller, and in an alloy it also counts how the atoms share the space.", "Our own script averages the atoms' charges, and gives any maximum of the density on a bond between two like atoms of a non-metal or metalloid to those atoms.", "Electrons between the atoms, as in an electride, count as an atom's unless the density has a maximum there.", "The values leave out spin–orbit coupling."], "values": {"mean_charges_e": {"Mg": 1.68, "Hf": 1.98, "P": -1.83}, "mean_basin_volumes_Å3": {"Mg": 5.8, "Hf": 13.1, "P": 28.0}}, "structure": {"cell": {"a": 3.737, "c": 18.595}, "sites": [["Mg", "3a", 0, 0, 0], ["Hf", "3b", 0, 0, 0.5], ["P", "6c", 0, 0, 0.2476]], "relaxed_in": "r²SCAN", "starting_structure": "a calculated one from the Alexandria database"}, "ground_state": {"method": "r²SCAN", "program": "our DFT code", "energy_above_hull_meV_per_atom": 18, "magnetic_order": "none"}, "run_times": {"this_property": ["Our DFT code, r²SCAN single point with Bader charges (4 atoms, 2,916 k-points): 16 s on 4 vCPUs (AMD EPYC)."]}}